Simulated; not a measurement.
{"series": "Hf0.5Zr0.5O2 with n Al on cation sites, n Ga on cation sites and n anion vacancies, in a cell of 32 formula units, stress-free", "what_changes": "the number n", "about": "These values are gathered from the members' own records, and the series may have further members that aren't given here. A pair of members is compared in the methods that have both. The methods disagree on it if two put it in opposite orders, each by more than any stated margin, and it's otherwise too close to tell if one is within that margin. Signs are counted likewise. A percentage is null where the mean size is within the margin. Agreement between methods doesn't show that they're right.", "quantities": [{"quantity": "the monoclinic (P2₁/c) phase's energy over the polar phase's, in meV per formula unit"}, {"quantity": "the tetragonal (P4₂/nmc) phase's energy over the polar phase's, in meV per formula unit"}, {"quantity": "the polar phase's gap, in eV", "methods_and_checks": ["DFT, from structures that the learned potential PET-MAD proposed. Each semilocal functional has its own relaxations, and any other method is a single point on those of r²SCAN+rVV10. The gap counts a defect's level. The nearest checks against measurements follow. The HSE06 gap, against a film of Hf0.5Zr0.5O2: 6% too high on 1 value (mark 10%). This met our marks."], "agreement": {"margin": 0.03, "all methods": {"on_each_pair's_order": {"agree": 3, "disagree": 0}}, "r²SCAN against r²SCAN+rVV10": {"on_each_pair's_order": {"agree": 3, "disagree": 0}, "mean_difference": 0.02, "mean_absolute_difference_as_percent_of_the_mean_size": 0.5}, "PBEsol against r²SCAN+rVV10": {"on_each_pair's_order": {"agree": 3, "disagree": 0}, "mean_difference": -0.503, "mean_absolute_difference_as_percent_of_the_mean_size": 11.7}, "LDA against r²SCAN+rVV10": {"on_each_pair's_order": {"agree": 3, "disagree": 0}, "mean_difference": -0.49, "mean_absolute_difference_as_percent_of_the_mean_size": 11.4}, "HSE06 against r²SCAN+rVV10": {"on_each_pair's_order": {"agree": 3, "disagree": 0}, "mean_difference": 1.13, "mean_absolute_difference_as_percent_of_the_mean_size": 26.3}}}, {"quantity": "the barrier to uniform reversal by the tetragonal structure, in meV per formula unit"}, {"quantity": "the barrier to uniform reversal across the cation planes, in meV per formula unit"}, {"quantity": "the barrier on the lowest free path found, in meV per formula unit"}, {"quantity": "the polarisation that reverses by the tetragonal structure, in μC/cm²", "methods_and_checks": ["DFT, from structures that the learned potential PET-MAD proposed. Each semilocal functional has its own relaxations, and any other method is a single point on those of r²SCAN+rVV10. The nearest checks against measurements follow, for r²SCAN+rVV10. The polarisation by the tetragonal route, against spontaneous ones inferred from Y-doped HfO2 films: 12% off on 3 values (mark 20%). This met our marks. That polarisation, against √3 times the remanent one of (111) HfO2 films with Ce, Y or Zr: 2.1 times as large on 5 values (mark 20%); the changes are 46% off; 2 of 2 go the right way. This missed our marks. A remanent value counts only the part of a film that is polar and switches."], "agreement": {"margin": 0.3, "all methods": {"on_each_pair's_order": {"agree": 1, "disagree": 0}}, "r²SCAN against r²SCAN+rVV10": {"on_each_pair's_order": {"agree": 1, "disagree": 0}, "mean_difference": -2.0, "mean_absolute_difference_as_percent_of_the_mean_size": 4.1}, "PBEsol against r²SCAN+rVV10": {"on_each_pair's_order": {"agree": 1, "disagree": 0}, "mean_difference": 1.05, "mean_absolute_difference_as_percent_of_the_mean_size": 2.1}, "LDA against r²SCAN+rVV10": {"on_each_pair's_order": {"agree": 1, "disagree": 0}, "mean_difference": 3.3, "mean_absolute_difference_as_percent_of_the_mean_size": 6.7}}}, {"quantity": "the polarisation that reverses across the cation planes, in μC/cm²", "methods_and_checks": ["DFT, from structures that the learned potential PET-MAD proposed. Each semilocal functional has its own relaxations, and any other method is a single point on those of r²SCAN+rVV10. The nearest checks against measurements follow, for r²SCAN+rVV10. The polarisation by the tetragonal route, against spontaneous ones inferred from Y-doped HfO2 films: 12% off on 3 values (mark 20%). This met our marks. That polarisation, against √3 times the remanent one of (111) HfO2 films with Ce, Y or Zr: 2.1 times as large on 5 values (mark 20%); the changes are 46% off; 2 of 2 go the right way. This missed our marks. A remanent value counts only the part of a film that is polar and switches."]}]}